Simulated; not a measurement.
{"formula": "Sc2HfGa9", "space_group": "P4/mmm", "property": "relaxed structure and formation energy", "method": {"name": "r²SCAN", "program": "dft", "known_error": "On alloys and other crystals with few anions or none in our tests, it missed measured formation enthalpies by 0.05 eV per atom and volumes by 1.5% on average. Its competing phases and elements may have used any of our builds. Put on one zero, their energies agreed within 0.13 meV per atom in nine of ten, but about one magnetic run in fifty ended in another state."}, "notes": ["A learned potential took the relaxation's first steps, and DFT finished it. No distortion of lower symmetry was looked for, except any that an order of spins or orbitals brings, so the crystal may be unstable against one.", "The values with spin–orbit coupling rest on a further run, with no atom moved. All the others leave it out.", "The hull is built from a list of measured and predicted phases of these elements, in the same method. Most of those were relaxed by a learned potential and then loosely by DFT, which in a few left the potential's cell as it was.", "In our tests the cohesive energies of 22 transition metals missed by 0.4 eV per atom on average, and a compound carries its elements' errors in proportion.", "The states at the Fermi level are averaged over about 0.1 eV.", "A label such as Ga1 counts that element's sites, in the structure's order.", "The formation energy is relative to hcp Sc (ferromagnetic in r²SCAN, unlike the real metal; the moments lower that metal by about 40 meV per Sc atom), hcp Hf and α-Ga.", "Our list of phases has no other structure of this formula, so none was compared."], "values": {"formation_energy_eV_per_atom": -0.47, "energy_above_hull_meV_per_atom": 9, "cohesive_energy_eV_per_atom": 3.8, "band_gap_eV": 0.0, "states_at_fermi_level_per_eV_per_atom": 0.36, "unenhanced_sommerfeld_coefficient_mJ_per_K2_per_mol_of_atoms": 0.84, "density_g_per_cm3": 7.35, "volume_Å3_per_atom": 16.87, "magnetic_order": "none", "formation_energy_with_spin_orbit_eV_per_atom": -0.47, "band_gap_with_spin_orbit_eV": 0.0, "states_at_fermi_level_with_spin_orbit_per_eV_per_atom": 0.36, "dimensions_of_bonding": 3, "is_polar": false, "nearest_neighbours_Å": {"Sc–Ga": 2.86, "Ga–Ga": 2.87, "Hf–Ga": 2.88}, "neighbours": {"Sc": "12 Ga (4 at 2.86, 4 at 2.88 and 4 at 2.89 Å) [cuboctahedron]", "Hf": "12 Ga at 2.88 Å [cuboctahedron]", "Ga1": "4 Hf at 2.88 Å and 8 Ga at 2.88 Å [cuboctahedron]", "Ga2": "8 Ga at 2.88 Å and 4 Sc at 2.89 Å [cuboctahedron]", "Ga3": "8 Ga (4 at 2.87 and 4 at 2.88 Å) and 4 Sc at 2.88 Å [cuboctahedron]", "Ga4": "2 Sc at 2.86 Å, 8 Ga (2 at 2.87 and 6 at 2.88 Å) and 2 Hf at 2.88 Å [cuboctahedron]"}, "lowest_mixture_of_other_formulas": [{"formula": "ScGa3", "space_group": "Pm-3m", "share_of_atoms": 0.667, "formation_energy_eV_per_atom": -0.513, "structure_is_from": "the Materials Project"}, {"formula": "HfGa3", "space_group": "I4/mmm", "share_of_atoms": 0.333, "formation_energy_eV_per_atom": -0.412, "structure_is_from": "the Materials Project"}], "energy_above_that_mixture_meV_per_atom": 9}, "structure": {"cell": {"a": 4.073, "c": 12.206}, "sites": [["Sc", "2g", 0, 0, 0.3321], ["Hf", "1a", 0, 0, 0], ["Ga", "1c", 0.5, 0.5, 0], ["Ga", "2e", 0, 0.5, 0.5], ["Ga", "2h", 0.5, 0.5, 0.3334], ["Ga", "4i", 0, 0.5, 0.1672]], "relaxed_in": "r²SCAN", "before_relaxation": {"source": "a calculated one from the Alexandria database", "space_group": "P4/mmm", "cell": {"a": 4.109, "c": 12.363}, "sites": [["Sc", "2g", 0, 0, 0.3311], ["Hf", "1a", 0, 0, 0], ["Ga", "1c", 0.5, 0.5, 0], ["Ga", "2e", 0, 0.5, 0.5], ["Ga", "2h", 0.5, 0.5, 0.3342], ["Ga", "4i", 0, 0.5, 0.1665]]}}, "notes_on_the_results": {"notes": ["The relaxed crystal is itself among the listed phases, one from Alexandria.", "No lower state came from starting with parallel or opposed spins."]}, "run_times": {"relaxation_and_ground_state": ["The learned potential PET-MAD, first guess at the structure, which DFT may not use (12 atoms): 14 s on 4 vCPUs (AMD EPYC).", "r²SCAN single point, 6 runs (12 atoms): from 11 s (144 k-points, light settings) to 23 s (432 k-points) on 4 vCPUs (AMD EPYC), summing to 1.7 min.", "r²SCAN single point, 4 runs (24 atoms, 72 k-points, spin-polarised, light settings): 13 to 16 s each on 16 vCPUs (AMD EPYC), summing to 58 s.", "r²SCAN relaxation (12 atoms, 243 k-points, 4 steps): 12 s on 16 vCPUs (AMD EPYC).", "r²SCAN single point with band energies (12 atoms, 256 k-points, bands at 130 k-points): 16 s on 16 vCPUs (AMD EPYC).", "r²SCAN single point with density of states (12 atoms, 147 k-points, 1,176-point k-mesh for the density of states): 10 s on 16 vCPUs (AMD EPYC).", "r²SCAN+SOC single point with density of states (12 atoms, 147 k-points, 1,176-point k-mesh for the density of states): 21 s on 16 vCPUs (AMD EPYC).", "Together these used 39 vCPU-minutes."]}}